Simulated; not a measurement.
{"material": "amorphous Ti₈₁Hf₁₁Bi₈ oxide", "nominal_atomic_percent": {"Bi": 2.7, "Hf": 3.72, "O": 66.22, "Ti": 27.36}, "how_its_cells_were_made": "The learned potential PET-MAD-S 1.6 cooled 6 melts of about 99 atoms (starting temperature 3000 to 3300 K) at 67 to 73 K/ps, with its pressure corrected to DFT's, to 45% of their starting temperature, and then to 300 K in a few ps. VASP, in r²SCAN+rVV10 without spin, then relaxed each glass's atoms and volume at 0 K. Springs kept the hot anions from pairing. So fast a quench leaves more disorder than a real glass has, and the composition may really crystallise or unmix.", "cell": "Number 6 of 6. One cell's values scatter about the glass's.", "atoms_in_the_cell": {"Bi": 2, "Hf": 4, "O": 65, "Ti": 27}, "structure": {"method": "A learned potential's quench, last relaxed in r²SCAN+rVV10 by our DFT code.", "cubic_cell_side_angstrom": 10.358, "positions_angstrom": {"Bi": [[3.29, 10.27, 9.46], [8.74, 9.35, 5.32]], "Hf": [[8.27, 0.64, 2.4], [7.48, 2.78, 9.44], [0.25, 2.09, 7.17], [0.36, 5.95, 7.08]], "O": [[4.51, 10.32, 7.37], [0.91, 8.63, 2.55], [4.09, 10.27, 4.57], [9.77, 0.24, 6.88], [4.14, 1.44, 2.02], [1.83, 2.01, 5.67], [3.43, 3.8, 8.01], [6.94, 9.48, 1.05], [2.69, 7.66, 4.1], [3.5, 9.12, 2.23], [1.92, 0.52, 7.82], [1.64, 0.19, 0.66], [8.73, 2.97, 7.72], [9.63, 0.41, 3.97], [7.13, 1.8, 5.83], [9.26, 5.92, 8.65], [8.7, 4.05, 0.36], [1.71, 8.65, 9.2], [5.88, 3.05, 0.38], [1.18, 3.98, 7.15], [6.59, 4.37, 6.39], [6.93, 6.49, 4.81], [2.85, 2.39, 10.26], [4.78, 3.52, 3.85], [0.01, 6.81, 4.56], [7.73, 4.2, 4.19], [6.69, 4.88, 9.27], [4.07, 4.31, 1.54], [6.1, 6.59, 7.66], [0.54, 2.46, 9.1], [7.14, 10.03, 3.81], [1.86, 3.09, 2.86], [10.19, 7.93, 7.04], [5.58, 8.11, 3.16], [8.39, 7.52, 2.99], [1.02, 4.3, 0.53], [9.53, 5.24, 2.65], [1.83, 9.7, 5.5], [2.94, 7.23, 0.6], [7.05, 2.25, 2.6], [4.28, 5.57, 9.37], [4.71, 7.93, 5.86], [2.11, 5.95, 2.5], [7.19, 8.52, 8.73], [9.36, 9.71, 1.27], [4.4, 5.96, 3.77], [9.8, 2.71, 5.3], [4.23, 8.22, 8.74], [5.8, 2.84, 8.15], [2.31, 6.74, 6.92], [9.58, 2.4, 2.5], [4.43, 5.1, 6.15], [4.25, 2.13, 6.19], [9.72, 9.47, 9.3], [5.37, 6.82, 1.19], [7.79, 6.84, 0.37], [8.18, 1.34, 0.33], [6.61, 9.52, 6.25], [9.13, 5.22, 6.03], [2.35, 4.81, 4.93], [1.3, 5.75, 9.02], [7.05, 0.79, 8.6], [0.11, 7.08, 0.83], [1.65, 0.75, 3.14], [6.64, 4.78, 2.06]], "Ti": [[2.9, 6.92, 9.27], [5.59, 9.23, 4.59], [0.38, 1.98, 3.86], [5.91, 1.32, 7.07], [7.57, 6.63, 8.97], [7.0, 7.79, 1.86], [3.37, 6.65, 5.47], [0.49, 9.35, 7.84], [7.95, 10.0, 9.87], [3.07, 4.52, 3.18], [5.46, 5.05, 0.53], [8.63, 5.95, 4.33], [10.12, 5.46, 0.03], [0.52, 9.04, 0.64], [5.36, 2.79, 2.19], [3.86, 7.37, 2.32], [1.84, 3.64, 9.33], [5.23, 4.66, 7.87], [5.88, 4.98, 4.69], [0.52, 6.83, 2.8], [5.62, 8.35, 7.53], [2.33, 9.46, 3.67], [2.94, 3.57, 6.24], [8.29, 3.9, 2.18], [3.08, 0.55, 6.15], [8.11, 3.4, 5.98], [2.42, 1.75, 1.6]]}}, "density": {"method": "The volume that VASP's r²SCAN+rVV10 gave after the learned potential's quench.", "known_error": "It was 4% from the measured density (root mean square) in 45 oxide glasses and dense films.", "g_per_cm3": 5.18}, "thermal_conductivity": {"method": "Calculated by the harmonic theory of Allen and Feldman, in r²SCAN+rVV10 without spin, by our plane-wave PAW DFT code. That relaxed the cell's atoms again at its volume, to 0.003 eV/Å, and found its force constants by perturbation theory, at 500 eV and Γ. They were interpolated to 4×4×4 wavevectors, with the long-ranged forces of the Born charges. A mode's diffusivity sums its couplings to the others by the heat flux, and we gave that sum's delta function a Gaussian's standard deviation of 1.3 meV, which is four spacings of the lower half of the modes. The modes have Bose–Einstein statistics, and the structure is frozen at every temperature. Anharmonicity, the long free paths of sound waves, any electrons' heat and a film's interfaces are left out.", "known_error": "It usually reads low, and it failed its check on films. For about 55 bulk oxide glasses at room temperature, it gave a median 0.8 of the measured value, and 0.65 to 1.1 for eight in ten. About a quarter of those were measured as diffusivities, which we multiplied by our own heat capacities. For 19 oxide and nitride films the median was 0.8 too, but that range was 0.5 to 1.6, and it predicted the changes between one laboratory's films no better than assuming none. In–Zn and In–Ga–Zn oxides read 0.45 to 0.75, and no oxide of Hf or Zr could be checked. Other temperatures are nearly unchecked, and the cold values can be much lower still, as Si₃N₄'s was at 100 K.", "at_300_k_w_per_m_k": 1.09, "along_x_y_and_z_at_300_k_w_per_m_k": [1.11, 1.04, 1.11], "by_temperature_w_per_m_k": {"100 K": 0.447, "150 K": 0.684, "200 K": 0.864, "250 K": 0.993, "300 K": 1.09, "400 K": 1.2, "500 K": 1.27, "600 K": 1.31}}, "dielectric_response": {"method": "Perturbation theory in r²SCAN+rVV10 by our DFT code, on a shifted 2×2×2 mesh, with the ions' part from the harmonic modes at Γ. One soft mode can dominate that part in a cell.", "known_error": "These weren't themselves checked against measurements. In 356 oxide cells both constants were a median 2% above those of a method in VASP, whose static constant erred by about 25% against measured oxides. That one was 1.6 to 1.8 times too high for five of nine films with much La or Zr, and only 0.4 to 0.6 of the four highest measured constants, those of Nb₂O₅, SrTa₂O₆, LaLuO₃ and a bismuth borate.", "electronic_dielectric_constant": 5.66, "static_dielectric_constant": 31.6, "mean_born_charges_e": {"Bi": 4.54, "Hf": 5.66, "O": -2.67, "Ti": 5.26}}, "run_times": ["r²SCAN+rVV10 relaxation, perturbation theory with a field and Allen–Feldman sums in our DFT code (98 atoms): 579 s on 16 vCPUs (AMD EPYC)."]}